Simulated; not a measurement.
{"series": "dissociative adsorption, as the face changes (reaction: Al(CH₃)₃(g) → Al(CH₃)₂* + CH₃*; crystal: InP; cover of the other sites: none)", "what_changes": "the face", "about": "These values are gathered from the members' own records, and the series may have further members that aren't given here. A pair of members is compared in the methods that have both. The methods disagree on it if two put it in opposite orders, each by more than any stated margin, and it's otherwise too close to tell if one is within that margin. Signs are counted likewise. A percentage is null where the mean size is within the margin. Agreement between methods doesn't show that they're right.", "quantities": [{"quantity": "the adsorption energy, in eV", "methods_and_checks": ["Plane-wave PAW DFT on slabs in the DFT code, with no zero-point terms. A learned potential proposed the structures, r²SCAN+rVV10 converged them, and any other method is a single point on those. This sort of step missed our check against measurements. Against 3 measured activation energies of hydrides' and HCl's sticking on Si(001) and Ge(001), with zero-point terms added and the lowest of our mechanisms for each, r²SCAN+rVV10 was off by 0.33 eV on average (98% of their mean size), and too low in each. On the same structures the error was 0.26 eV (77%) in HSE06-D3(BJ), 0.21 eV (62%) in rev-vdW-DF2, 0.19 eV (57%) in RPBE. An apparent activation energy of sticking is only a rough measure of the saddle's energy from the gas. RPBE has no dispersion term, so can put a state that dispersion binds, as it does a large adsorbed molecule, far too high. The methods' agreement is therefore also counted without it."], "members": [{"member": "(001)-2×4 with mixed dimers, at the two atoms of one dimer (bare In and bare P)", "r²SCAN+rVV10": -1.17, "HSE06-D3(BJ)": -1.26, "rev-vdW-DF2": -0.89, "RPBE": -0.36, "ωB97M-V": -1.15}, {"member": "(111)A-2×2, at two bonded surface atoms (bare In and bare P)", "note": "Its own record lists a doubt. In its lowest product a fragment is also bonded to a further atom of the surface, and other members may have missed such a form. Its reaction energy is for the product in which Al(CH₃)₂ goes to the P atom and CH₃ to the In atom, and its other values are for a path on which Al(CH₃)₂ goes to the In atom and CH₃ to the P atom.", "r²SCAN+rVV10": -1.07, "HSE06-D3(BJ)": -1.19, "rev-vdW-DF2": -0.8, "RPBE": 0.02, "ωB97M-V": -1.06}], "agreement": {"margin": 0.03, "all methods but RPBE": {"on_each_member's_sign": {"agree": 2, "disagree": 0}, "on_each_pair's_order": {"agree": 1, "disagree": 0}}, "all methods": {"on_each_member's_sign": {"agree": 1, "disagree": 0, "too_close_to_tell": 1}, "on_each_pair's_order": {"agree": 1, "disagree": 0}}, "HSE06-D3(BJ) against r²SCAN+rVV10": {"on_each_member's_sign": {"agree": 2, "disagree": 0}, "on_each_pair's_order": {"agree": 1, "disagree": 0}, "mean_difference": -0.105, "mean_absolute_difference_as_percent_of_the_mean_size": 9.4, "mean_absolute_difference_in_changes_between_members_as_percent_of_their_mean_size": 30.0}, "rev-vdW-DF2 against r²SCAN+rVV10": {"on_each_member's_sign": {"agree": 2, "disagree": 0}, "on_each_pair's_order": {"agree": 1, "disagree": 0}, "mean_difference": 0.275, "mean_absolute_difference_as_percent_of_the_mean_size": 24.6, "mean_absolute_difference_in_changes_between_members_as_percent_of_their_mean_size": 10.0}, "ωB97M-V against r²SCAN+rVV10": {"on_each_member's_sign": {"agree": 2, "disagree": 0}, "on_each_pair's_order": {"agree": 1, "disagree": 0}, "mean_difference": 0.015, "mean_absolute_difference_as_percent_of_the_mean_size": 1.3, "mean_absolute_difference_in_changes_between_members_as_percent_of_their_mean_size": 10.0}, "RPBE against r²SCAN+rVV10": {"on_each_member's_sign": {"agree": 1, "disagree": 0, "too_close_to_tell": 1}, "on_each_pair's_order": {"agree": 1, "disagree": 0}, "mean_difference": 0.95, "mean_absolute_difference_as_percent_of_the_mean_size": 84.8, "mean_absolute_difference_in_changes_between_members_as_percent_of_their_mean_size": 280.0}}}, {"quantity": "the reaction energy, in eV", "methods_and_checks": ["Plane-wave PAW DFT on slabs in the DFT code, with no zero-point terms. A learned potential proposed the structures, r²SCAN+rVV10 converged them, and any other method is a single point on those. This sort of step missed our check against measurements. Against 3 measured activation energies of hydrides' and HCl's sticking on Si(001) and Ge(001), with zero-point terms added and the lowest of our mechanisms for each, r²SCAN+rVV10 was off by 0.33 eV on average (98% of their mean size), and too low in each. On the same structures the error was 0.26 eV (77%) in HSE06-D3(BJ), 0.21 eV (62%) in rev-vdW-DF2, 0.19 eV (57%) in RPBE. An apparent activation energy of sticking is only a rough measure of the saddle's energy from the gas. RPBE has no dispersion term, so can put a state that dispersion binds, as it does a large adsorbed molecule, far too high. The methods' agreement is therefore also counted without it."], "members": [{"member": "(001)-2×4 with mixed dimers, at the two atoms of one dimer (bare In and bare P)", "r²SCAN+rVV10": -1.08, "HSE06-D3(BJ)": -1.2, "rev-vdW-DF2": -0.88, "RPBE": -0.41, "ωB97M-V": -1.11}, {"member": "(111)A-2×2, at two bonded surface atoms (bare In and bare P)", "note": "Its own record lists a doubt. In its lowest product a fragment is also bonded to a further atom of the surface, and other members may have missed such a form. Its reaction energy is for the product in which Al(CH₃)₂ goes to the P atom and CH₃ to the In atom, and its other values are for a path on which Al(CH₃)₂ goes to the In atom and CH₃ to the P atom.", "r²SCAN+rVV10": -1.53, "HSE06-D3(BJ)": -1.76, "rev-vdW-DF2": -1.24, "RPBE": -0.46, "ωB97M-V": -1.5}], "agreement": {"margin": 0.03, "all methods but RPBE": {"on_each_member's_sign": {"agree": 2, "disagree": 0}, "on_each_pair's_order": {"agree": 1, "disagree": 0}}, "all methods": {"on_each_member's_sign": {"agree": 2, "disagree": 0}, "on_each_pair's_order": {"agree": 1, "disagree": 0}}, "HSE06-D3(BJ) against r²SCAN+rVV10": {"on_each_member's_sign": {"agree": 2, "disagree": 0}, "on_each_pair's_order": {"agree": 1, "disagree": 0}, "mean_difference": -0.175, "mean_absolute_difference_as_percent_of_the_mean_size": 13.4, "mean_absolute_difference_in_changes_between_members_as_percent_of_their_mean_size": 24.4}, "rev-vdW-DF2 against r²SCAN+rVV10": {"on_each_member's_sign": {"agree": 2, "disagree": 0}, "on_each_pair's_order": {"agree": 1, "disagree": 0}, "mean_difference": 0.245, "mean_absolute_difference_as_percent_of_the_mean_size": 18.8, "mean_absolute_difference_in_changes_between_members_as_percent_of_their_mean_size": 20.0}, "ωB97M-V against r²SCAN+rVV10": {"on_each_member's_sign": {"agree": 2, "disagree": 0}, "on_each_pair's_order": {"agree": 1, "disagree": 0}, "mean_difference": 0.0, "mean_absolute_difference_as_percent_of_the_mean_size": 2.3, "mean_absolute_difference_in_changes_between_members_as_percent_of_their_mean_size": 13.3}, "RPBE against r²SCAN+rVV10": {"on_each_member's_sign": {"agree": 2, "disagree": 0}, "on_each_pair's_order": {"agree": 1, "disagree": 0}, "mean_difference": 0.87, "mean_absolute_difference_as_percent_of_the_mean_size": 66.7, "mean_absolute_difference_in_changes_between_members_as_percent_of_their_mean_size": 88.9}}}]}